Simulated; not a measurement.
{"formula": "V5MnRu4", "space_group": "P4/mmm", "property": "orbital make-up of the electronic states", "method": {"name": "r²SCAN, with Löwdin's projections of the states", "program": "our DFT code", "known_error": "In our tests on 61 crystals, our DFT code and VASP agreed within 0.05 eV on a centre and 1 point on a share nine times in ten, but another choice of orbitals often changes a share by 10 to 60% of itself, and typically moves a centre by 0.1 eV, or by 0.3 for an early metal's d and 0.7 for a metal's p."}, "notes": ["Our DFT code projects the states on free atoms' orbitals, made orthogonal by Löwdin's method, and our own script averages over energy, so counts and shares are approximate.", "A shell's centre is the mean energy of the middle 80% of its filled states, over all its element's atoms, and its marks are the means around their 10% and 90% points. Its count includes its share of the bonds, so a formally empty shell has one too.", "Energies are from the Fermi level, and states are counted down to −12 eV, or −17 for V 3d. A shell may have gaps between its marks, so its centre is a mean and needn't be a level. Weight in a distant band can pull a mark far out, and the centre too.", "Densities of states are of both spins, and are converged to about 5%, except beside narrow peaks and in dips. Those at the Fermi level are averaged over about 0.1 eV, so beside a steep edge they take in its tail.", "The rest of the states lies in shells that aren't named, such as most elements' outer s, or in no orbital, as between the atoms. Most metals' empty p shells aren't projected on, so their neighbours' counts and shares take in part of that weight.", "The remaining notes are on the crystal's structure and ground state.", "r²SCAN can give a metal moments that are too large, or that the real one lacks, and can choose the wrong order."], "structure": {"cell": {"a": 2.99, "c": 14.945}, "sites": [["V", "1a", 0, 0, 0], ["V", "2g", 0, 0, 0.2017], ["V", "2g", 0, 0, 0.4036], ["Mn", "1d", 0.5, 0.5, 0.5], ["Ru", "2h", 0.5, 0.5, 0.0998], ["Ru", "2h", 0.5, 0.5, 0.3003]], "relaxed_in": "r²SCAN", "starting_structure": "a calculated one from the Alexandria database"}, "values": {"filled_shells": {"V 3d": {"electrons_per_atom": 3.8, "centre_eV": -2.59, "lower_mark_eV": -4.8, "upper_mark_eV": -0.4}, "Mn 3d": {"electrons_per_atom": 5.8, "centre_eV": -2.65, "lower_mark_eV": -4.1, "upper_mark_eV": -1.1}, "Ru 4d": {"electrons_per_atom": 7.3, "centre_eV": -3.54, "lower_mark_eV": -5.2, "upper_mark_eV": -1.7}}, "states_at_the_fermi_level_per_eV_per_atom": 0.91, "mean_states_per_eV_per_atom_in_ranges_from_the_fermi_level": {"−1.5 to 0 eV": 0.6, "−0.3 to 0 eV": 0.88, "0 to 0.3 eV": 0.98, "0 to 1.5 eV": 1.63}, "shares_at_the_fermi_level_percent": {"V 3d": 64, "Ru 4d": 26, "Mn 3d": 5, "the rest": 6}, "states_at_the_fermi_level_per_eV_per_atom_of_its_element": {"V 3d": 1.15, "Mn 3d": 0.43, "Ru 4d": 0.58}}, "ground_state": {"method": "r²SCAN", "program": "our DFT code", "energy_above_hull_meV_per_atom": 55, "magnetic_order": "ferrimagnetic"}, "notes_on_the_results": {"notes": ["Within 1.5 eV of the Fermi level the density of states, per eV and atom and averaged over about 0.1 eV, is highest (2.23) at +0.95 eV. Within 1.5 eV of the Fermi level it is lowest (0.40) at −0.95 eV."]}, "run_times": {"this_property": ["Our DFT code, r²SCAN single point with density of states (10 atoms, 432 k-points, 2,420-point k-mesh for the density of states, spin-polarised): 42 s on 16 vCPUs (AMD EPYC)."]}}